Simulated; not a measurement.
{"formula": "In4Ga5Bi", "space_group": "Pmmn", "property": "orbital make-up of the electronic states", "method": {"name": "r²SCAN, with Löwdin's projections of the states", "program": "our DFT code", "known_error": "In our tests on 61 crystals, our DFT code and VASP agreed within 0.05 eV on a centre and 1 point on a share nine times in ten, but another choice of orbitals often changes a share by 10 to 60% of itself, and typically moves a centre by 0.1 eV, or by 0.3 for an early metal's d and 0.7 for a metal's p."}, "notes": ["Our DFT code projects the states on free atoms' orbitals, made orthogonal by Löwdin's method, and our own script averages over energy, so counts and shares are approximate.", "A shell's centre is the mean energy of the middle 80% of its filled states, over all its element's atoms, and its marks are the means around their 10% and 90% points. Its count includes its share of the bonds, so a formally empty shell has one too.", "Energies are from the Fermi level, and states are counted down to −17 eV. A shell may have gaps between its marks, so its centre is a mean and needn't be a level. Weight in a distant band can pull a mark far out, and the centre too.", "Densities of states are of both spins, and are converged to about 5%, except beside narrow peaks and in dips. Those at the Fermi level are averaged over about 0.1 eV, so beside a steep edge they take in its tail.", "The rest of the states lies in shells that aren't named, such as most elements' outer s, or in no orbital, as between the atoms.", "These states are calculated without spin–orbit coupling, which would split Bi 6p and In 5p."], "caution": "The crystal's structure or ground state is in some doubt; see the notes after the results.", "structure": {"origin_choice": 2, "cell": {"a": 8.702, "b": 12.185, "c": 4.46}, "sites": [["In", "4e", 0.25, 0.5466, 0.1437], ["In", "4f", 0.0269, 0.25, 0.022], ["Ga", "2a", 0.25, 0.25, 0.4751], ["Ga", "8g", 0.0914, 0.0644, 0.6594], ["Bi", "2b", 0.25, 0.75, 0.5468]], "relaxed_in": "r²SCAN", "starting_structure": "a calculated one from the Alexandria database"}, "values": {"filled_shells": {"In 5s": {"electrons_per_atom": 1.2, "centre_eV": -4.95, "lower_mark_eV": -8.8, "upper_mark_eV": -1.3}, "In 5p": {"electrons_per_atom": 1.7, "centre_eV": null, "lower_mark_eV": null, "upper_mark_eV": -0.6}, "Ga 4s": {"electrons_per_atom": 1.2, "centre_eV": -5.86, "lower_mark_eV": -9.5, "upper_mark_eV": -1.6}, "Ga 4p": {"electrons_per_atom": 1.9, "centre_eV": -3.73, "lower_mark_eV": null, "upper_mark_eV": -0.6}, "Bi 6s": {"electrons_per_atom": 1.7, "centre_eV": -10.75, "lower_mark_eV": -11.8, "upper_mark_eV": -4.8}, "Bi 6p": {"electrons_per_atom": 3.1, "centre_eV": -2.62, "lower_mark_eV": -6.3, "upper_mark_eV": -0.6}}, "states_at_the_fermi_level_per_eV_per_atom": 0.36, "mean_states_per_eV_per_atom_in_ranges_from_the_fermi_level": {"−1.5 to 0 eV": 0.41, "−0.3 to 0 eV": 0.38, "0 to 0.3 eV": 0.41, "0 to 1.5 eV": 0.43}, "shares_at_the_fermi_level_percent": {"Ga 4p": 37, "In 5p": 27, "Bi 6p": 13, "In 5s": 10, "Ga 4s": 10, "Bi 6s": 1, "the rest": 2}, "states_at_the_fermi_level_per_eV_per_atom_of_its_element": {"In 5s": 0.094, "In 5p": 0.25, "Ga 4s": 0.073, "Ga 4p": 0.27, "Bi 6s": 0.042, "Bi 6p": 0.46}}, "ground_state": {"method": "r²SCAN", "program": "our DFT code", "energy_above_hull_meV_per_atom": 97, "magnetic_order": "none"}, "notes_on_the_results": {"notes": ["Part of In 5p lies far down, among the s bands, which pull its lower mark down to −9.6 eV, and can pull its centre too, which comes out at −3.74 eV, so neither is given as a value.", "Part of Ga 4p lies far down, among the s bands, which pull its lower mark down to −8.3 eV, so that isn't given as a value.", "Within 1.5 eV of the Fermi level the density of states, per eV and atom and averaged over about 0.1 eV, is highest (0.50) at +1.25 eV. Within 1.5 eV of the Fermi level it is lowest (0.36) at −0.10 eV.", "The remaining notes are on the crystal's structure and ground state.", "The crystal's relaxation moved far from the starting structure."]}, "run_times": {"this_property": ["Our DFT code, r²SCAN single point with density of states (20 atoms, 96 k-points, 720-point k-mesh for the density of states): 2.4 min on 16 vCPUs (Intel Xeon)."]}}